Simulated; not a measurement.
{"formula": "LiH", "space_group": "Fm-3m", "property": "the gap and the moments in a hybrid functional", "method": {"name": "a hybrid functional, starting from the crystal as relaxed in r²SCAN", "program": "dft", "settings": {"hybrid": "B3LYP"}, "run_in": "B3LYP", "as_run": ["The DFT code calculated the crystal as relaxed in r²SCAN, with no atom moved, in B3LYP, which has 20% exact exchange at every range, with parameters fitted to molecules."], "in_general": "Bands and any moments are made self-consistent in the hybrid from the ground state's magnetic order, with atoms held and without spin–orbit coupling. The less a crystal screens, the more exact exchange it needs. In our tests against 125 nonmagnetic solids' measured gaps, HSE06 was mostly nearer where PBE0 gave under 5 eV, which averaged 0.5 too wide. PBE0 was nearer above. Beyond 6.5 eV both fell short. The DFT code gives the levels and the moments, and our own scripts find the band edges among them."}, "notes": ["The DFT code calculated the crystal as relaxed in r²SCAN, with no atom moved, in B3LYP, which has 20% exact exchange at every range, with parameters fitted to molecules."], "structure": {"cell": {"a": 4.006}, "sites": [["Li", "4a", 0, 0, 0], ["H", "4b", 0.5, 0.5, 0.5]], "relaxed_in": "r²SCAN", "starting_structure": "a measured one, of the deuterated compound, from the Crystallography Open Database"}, "values": {"band_gap_by_B3LYP_in_eV": 4.75}, "notes_on_the_results": {"notes": ["Band gap (B3LYP): 4.75 eV, direct, at X. r²SCAN's own gap is 3.63 eV, and direct."]}, "run_times": {"this_calculation": ["B3LYP single point with band energies (2 atoms, 7×7×7 k-mesh, bands at 2 k-points): 3 s on 16 vCPUs (AMD EPYC)."]}}